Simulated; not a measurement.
{"film": "amorphous SiOₓ with x = 1.75", "guest": "Os", "method": "Plane-wave PAW DFT in our DFT code, at Γ, in fixed periodic cells with one added atom of the guest. Many starts were proposed by a learned potential, and r²SCAN found every structure here, with a cutoff of 330 eV, coarse grids and a held total spin. Energies are single points at those structures, with a free spin and the program's search for lower electronic states, in r²SCAN, r²SCAN+rVV10 and PBEsol at 570 eV, and in HSE06 and DD-PBE0 at 510 eV. (The cutoffs are smooth, and the program's warnings quote their upper ends, 10% higher.) Another method may prefer another site, spin or path than r²SCAN's. DD-PBE0 is PBE0 with 1/ε∞ of exact exchange, here 0.43. A full shell with a wide gap was tested for a magnetic state only in r²SCAN. There is no spin–orbit coupling, and no thermal or zero-point term. A cell's highest filled and lowest empty Kohn–Sham levels are given where they lie at the guest, shifted for its images, which can put them outside the gap.", "cells": "The film is modelled by 5 periodic cells, with no surface, which were chosen from 12 for a low energy and a wide gap. Each was built from chosen groups, with no dangling bond, by Wooten, Winer and Weaire's bond switching on our own rough springs, at a chosen 2.2 g/cm³, so its chemistry is assumed, and a deposited film has more defects. The learned potential PET-MAD-S 1.6 then relaxed each, with or without a brief anneal, and kept whichever of 30 or more local disturbances lowered it, and r²SCAN+rVV10 relaxed it to zero stress. This record uses 2 of them.", "check_against_measurements": "We found no measured energy of solution or charge level to check these against. Ten ions' bonds in silica, two silicate glasses and As₂Se₃ were a mean of 3.7% from those in X-ray absorption, and mostly too long, which missed our mark of 3%. The measured ions have compensating charges nearby, which these lack, and six are in a glass of another composition.", "known_errors": "Cells scatter by a median 0.14 eV, and in 10 trials another seed's first search moved the stablest energy by a mean of 0.15 eV (each about 6% of a typical one), and at worst by 0.65 eV. In cells four times as large, 9 energies at charge +1 moved by a mean of 0.02 eV (about 1%), 16 at +2 by 0.10 eV (2%), and 10 at higher charges by 0.25 eV (5%), and at worst by 0.53 eV. About a tenth of charged sites have a potential that is centred away from the guest, and can be further off. VASP's r²SCAN, at the same structures, differed from 21 energies of solution by a mean of 0.04 eV (1.5%). A search twice as hard found a site over 0.1 eV lower for 16 of 81 charges, and ended that much higher for 3. Real films have rarer and deeper sites, and other defects, than a few small cells do, and their density may differ.", "film_alone": {"atoms_in_a_cell": {"Si": 40, "O": 70}, "density_g_per_cm3": 2.28, "r²SCAN_permittivity_at_Γ_as_a_median_of_three_cells": {"static": 4.16, "optical": 2.35}, "gap_at_Γ_eV": {"r²SCAN": 4.88, "r²SCAN+rVV10": 4.83, "PBEsol": 4.38, "HSE06": 5.78, "DD-PBE0": 8.06}}, "definitions": "An energy of solution is that of moving one atom from its own crystal (hcp Os, relaxed in each semilocal method on a dense mesh), or from the vacuum, to the lowest site found in a cell. Any electrons go to or from the middle of that method's gap. A real contact sets another Fermi level, and each eV higher adds the charge × 1 eV, so a negative energy needn't mean that the metal dissolves. A charge is the whole cell's, and needn't be the guest's oxidation state. Its images are corrected by Kumagai and Oba's scheme. Charges from −1 to +3 were tried. A learned potential relaxed over 100 starts in a cell, in its voids and its bonds, and at each charge r²SCAN relaxed the lowest few and some others. In cell 1 r²SCAN also started from low sites found there for Os. In cell 2 r²SCAN also started from low sites found there for Re. The guest replaces no atom, so a slow reaction with the film could end lower. A charge has values only if r²SCAN leaves no loose electron, hole or spin in the film in at least half of the cells, though the film's own bonds may take up or give a pair of electrons. A level under 0 or over the gap lies in a band. Two of the film's atoms count as bonded up to 0.33 Å over their covalent radii's sum, unless both are Si, Ge, B or P and they share two or more N, O or C neighbours. A bond is listed as broken or made only if their distance also changes by over 0.5 Å, and a metal's contacts with metals, Si or Ge aren't listed.", "stablest_charge_at_mid-gap": {"r²SCAN": "0", "r²SCAN+rVV10": "0", "PBEsol": "0", "HSE06": "0", "DD-PBE0": "0"}, "its_mean_energy_of_solution_eV": {"from_its_crystal": {"r²SCAN": 3.48, "r²SCAN+rVV10": 3.57, "PBEsol": 3.66}, "from_the_free_atom": {"r²SCAN": -4.6, "r²SCAN+rVV10": -4.99, "PBEsol": -5.8, "HSE06": -3.9, "DD-PBE0": -3.26}}, "references'_moments_μB": {"the_free_atom": 4.0}, "mean_charge_levels_over_the_valence_edge_eV": {"r²SCAN": {"+3/+2": -1.05, "+2/+1": -0.42, "+1/0": 0.8, "0/−1": 3.31}, "r²SCAN+rVV10": {"+3/+2": -1.04, "+2/+1": -0.42, "+1/0": 0.79, "0/−1": 3.28}, "PBEsol": {"+3/+2": -1.21, "+2/+1": -0.48, "+1/0": 0.4, "0/−1": 3.09}, "HSE06": {"+3/+2": -0.52, "+2/+1": 0.18, "+1/0": 1.36, "0/−1": 3.96}, "DD-PBE0": {"+3/+2": 0.68, "+2/+1": 1.37, "+1/0": 2.74, "0/−1": 5.28}}, "methods_agree_on": {"the_stablest_charge": true, "the_sign_from_its_crystal": true, "the_sign_from_the_free_atom": true}, "by_charge": {"−1": {"mean_from_its_crystal_eV": {"r²SCAN": 4.35, "r²SCAN+rVV10": 4.43, "PBEsol": 4.57}, "mean_from_the_free_atom_eV": {"r²SCAN": -3.74, "r²SCAN+rVV10": -4.13, "PBEsol": -4.9, "HSE06": -2.82, "DD-PBE0": -2.01}, "r²SCAN_lowest_sites": {"cell 1": {"from_its_crystal_eV": 4.12, "charge_correction_in_that_eV": 0.39, "film's_bonds_changed": {"broken": {"Si–O": 1, "Si–Si": 2}, "made": {"Si–Si": 2, "Si–O": 1}}, "neighbours_Å": "Si 2.25, Si 2.28, Si 2.32, Si 2.32", "cell's_moment_μB": 1.0, "guest's_Hirshfeld_moment_μB": 0.59, "highest_filled_level": {"over_the_film's_valence_edge_eV": 3.69, "share_on_the_guest": 0.47}, "lowest_empty_level": {"over_the_film's_valence_edge_eV": 4.86, "share_on_the_guest": 0.4}, "atoms_within_3.6_Å_of_the_guest_xyz": "Si 1.46 -1.30 1.12; Si -0.97 0.78 1.91; Si 0.02 -2.23 -0.62; Si -2.21 -0.63 0.29; O 0.91 -1.76 -1.94; O -2.57 0.40 1.57; O 1.03 -2.84 0.55; O -3.11 -0.29 -1.08; O -1.19 3.11 -0.12; Si -0.59 3.01 1.40; O 1.61 -1.32 2.75; O -2.81 -2.05 0.86"}, "cell 2": {"from_its_crystal_eV": 4.58, "charge_correction_in_that_eV": 0.38, "film's_bonds_changed": {"broken": {"Si–Si": 2, "Si–O": 1}}, "neighbours_Å": "O 1.92, Si 2.18, Si 2.26, Si 2.27", "cell's_moment_μB": 1.0, "guest's_Hirshfeld_moment_μB": 0.28, "highest_filled_level": {"over_the_film's_valence_edge_eV": 2.62, "share_on_the_guest": 0.31}, "lowest_empty_level": {"over_the_film's_valence_edge_eV": 4.11, "share_on_the_guest": 0.28}, "atoms_within_3.6_Å_of_the_guest_xyz": "O -1.04 0.97 -1.29; Si 1.29 -1.76 -0.04; Si 1.85 1.11 0.68; Si -0.87 -0.89 1.90; Si -1.83 2.24 -0.74; O 2.96 0.94 -0.55; O -1.99 -2.04 1.37; O 1.01 -2.69 -1.36; O -2.62 -1.48 -1.18; O 1.63 2.76 0.63; O -1.83 0.07 2.86; O -2.77 1.94 0.55; O 0.00 -1.67 3.05; O 2.71 0.92 2.09; O -0.82 3.44 -0.34"}}}, "0": {"mean_from_its_crystal_eV": {"r²SCAN": 3.48, "r²SCAN+rVV10": 3.57, "PBEsol": 3.66}, "mean_from_the_free_atom_eV": {"r²SCAN": -4.6, "r²SCAN+rVV10": -4.99, "PBEsol": -5.8, "HSE06": -3.9, "DD-PBE0": -3.26}, "r²SCAN_lowest_sites": {"cell 1": {"from_its_crystal_eV": 3.28, "film's_bonds_changed": {"broken": {"Si–O": 1, "Si–Si": 2}, "made": {"Si–Si": 2, "Si–O": 1}}, "neighbours_Å": "Si 2.28, Si 2.30, Si 2.31, Si 2.31", "cell's_moment_μB": 0, "highest_filled_level": {"over_the_film's_valence_edge_eV": 0.54, "share_on_the_guest": 0.61}, "lowest_empty_level": {"over_the_film's_valence_edge_eV": 3.18, "share_on_the_guest": 0.46}, "atoms_within_3.6_Å_of_the_guest_xyz": "Si 1.48 -1.28 1.16; Si -2.21 -0.53 0.37; Si 0.12 -2.22 -0.61; Si -0.92 0.86 1.94; O 0.90 -1.60 -1.92; O -2.53 0.51 1.62; O 1.13 -2.81 0.55; O -2.99 -0.20 -1.04; O -1.10 3.16 -0.12; O 1.61 -1.28 2.77; Si -0.53 3.10 1.41; O -2.70 -1.97 0.92"}, "cell 2": {"from_its_crystal_eV": 3.69, "film's_bonds_changed": {"broken": {"Si–Si": 1}, "made": {"Si–O": 1}}, "neighbours_Å": "Si 2.19, Si 2.21, Si 2.26, O 2.58", "cell's_moment_μB": 0, "highest_filled_level": {"over_the_film's_valence_edge_eV": 1.39, "share_on_the_guest": 0.76}, "lowest_empty_level": {"over_the_film's_valence_edge_eV": 3.88, "share_on_the_guest": 0.43}, "atoms_within_3.6_Å_of_the_guest_xyz": "Si -1.47 0.41 -1.58; Si -2.02 0.20 0.88; Si 0.67 2.12 -0.42; O 1.32 -2.06 0.83; O -2.99 -0.22 -0.64; O 1.74 2.44 0.82; O 1.57 2.07 -1.81; O -1.18 -0.46 -2.90; O -2.41 -1.02 1.89; O 2.38 -0.50 2.45; Si 2.83 -1.51 1.30; O -2.18 1.81 -2.07; Si 0.29 -3.11 1.70; O -2.92 1.43 1.44"}}}, "+1": {"mean_from_its_crystal_eV": {"r²SCAN": 5.13, "r²SCAN+rVV10": 5.2, "PBEsol": 5.44}, "mean_from_the_free_atom_eV": {"r²SCAN": -2.96, "r²SCAN+rVV10": -3.37, "PBEsol": -4.02, "HSE06": -2.37, "DD-PBE0": -1.98}, "r²SCAN_lowest_sites": {"cell 1": {"from_its_crystal_eV": 5.45, "charge_correction_in_that_eV": 0.36, "film's_bonds_changed": {"broken": {"Si–O": 1, "Si–Si": 2}, "made": {"Si–Si": 2, "Si–O": 1}}, "neighbours_Å": "Si 2.32, Si 2.33, Si 2.35, Si 2.36, O 2.39", "cell's_moment_μB": 1.0, "guest's_Hirshfeld_moment_μB": 0.53, "highest_filled_level": {"over_the_film's_valence_edge_eV": -0.87, "share_on_the_guest": 0.49}, "lowest_empty_level": {"over_the_film's_valence_edge_eV": 0.36, "share_on_the_guest": 0.45}, "atoms_within_3.6_Å_of_the_guest_xyz": "Si 1.53 -1.27 1.19; Si -0.95 0.72 2.01; Si -2.26 -0.55 0.35; Si 0.08 -2.30 -0.51; O 0.71 -1.44 -1.78; O -2.55 0.43 1.67; O 1.16 -2.81 0.59; O -3.03 -0.18 -1.02; O -1.08 3.05 -0.13; Si -0.48 3.02 1.38; O 1.54 -1.24 2.79; O -2.66 -2.03 0.87"}, "cell 2": {"from_its_crystal_eV": 4.8, "charge_correction_in_that_eV": 0.34, "film's_bonds_changed": {"broken": {"Si–Si": 1}}, "neighbours_Å": "Si 2.17, Si 2.28, Si 2.29, O 2.37, O 2.52, O 2.60", "cell's_moment_μB": 1.0, "guest's_Hirshfeld_moment_μB": 0.91, "highest_filled_level": {"over_the_film's_valence_edge_eV": -0.91, "share_on_the_guest": 0.68}, "lowest_empty_level": {"over_the_film's_valence_edge_eV": 1.1, "share_on_the_guest": 0.8}, "atoms_within_3.6_Å_of_the_guest_xyz": "Si -0.71 -0.22 -2.04; Si -2.09 -0.86 0.28; Si 1.28 1.57 -1.06; O -1.10 -1.61 1.36; O 2.18 1.23 0.33; O 0.20 1.81 1.85; Si 1.84 1.83 1.83; O -1.76 0.81 -2.70; O -0.32 -1.35 -3.10; O 2.09 1.22 -2.40; O -3.22 -0.09 1.13; O -2.82 -1.80 -0.80; O 0.94 3.14 -1.12"}}}, "+2": {"mean_from_its_crystal_eV": {"r²SCAN": 7.99, "r²SCAN+rVV10": 8.03, "PBEsol": 8.11}, "mean_from_the_free_atom_eV": {"r²SCAN": -0.1, "r²SCAN+rVV10": -0.53, "PBEsol": -1.35, "HSE06": 0.35, "DD-PBE0": 0.68}, "r²SCAN_lowest_sites": {"cell 1": {"from_its_crystal_eV": 7.83, "charge_correction_in_that_eV": 1.41, "film's_bonds_changed": {"broken": {"Si–Si": 3, "Si–O": 1}, "made": {"Si–Si": 1, "Si–O": 2}}, "neighbours_Å": "Si 2.18, Si 2.34, Si 2.40, Si 2.43, O 2.57, O 2.65", "cell's_moment_μB": 0, "lowest_empty_level": {"over_the_film's_valence_edge_eV": 0.82, "share_on_the_guest": 0.44}, "atoms_within_3.6_Å_of_the_guest_xyz": "Si -1.20 -0.08 1.82; Si -2.17 -0.82 -0.28; Si 1.17 -1.83 1.02; Si -0.17 2.30 0.77; O -0.75 2.34 -0.77; O 0.21 -1.88 -1.85; O -2.70 -0.55 1.30; O 2.51 -1.79 0.10; Si -0.42 -3.06 -0.89; O 0.37 -3.20 0.48; O -2.05 -2.59 -0.30; O 1.27 3.01 0.97; O -3.11 -0.50 -1.53; O -0.98 0.13 3.37"}, "cell 2": {"from_its_crystal_eV": 8.14, "charge_correction_in_that_eV": 1.41, "film's_bonds_changed": {"broken": {"Si–Si": 1}, "made": {"Si–O": 1}}, "neighbours_Å": "O 2.23, Si 2.32, Si 2.32, Si 2.34, O 2.56, O 2.60", "cell's_moment_μB": 2.0, "guest's_Hirshfeld_moment_μB": 1.64, "lowest_empty_level": {"over_the_film's_valence_edge_eV": -0.79, "share_on_the_guest": 0.65}, "atoms_within_3.6_Å_of_the_guest_xyz": "O 1.78 1.33 0.21; Si 1.04 1.63 -1.28; Si -2.19 -0.70 0.34; Si -1.21 -0.27 -1.99; O -1.37 -1.87 1.06; O -0.08 1.88 1.80; Si 1.56 1.97 1.76; O -2.73 -1.14 -1.19; O -1.91 1.03 -2.60; O 1.93 1.21 -2.52; O -0.65 -1.25 -3.12; O 0.57 3.14 -1.43; O -3.39 -0.09 1.15"}}}, "+3": {"mean_from_its_crystal_eV": {"r²SCAN": 11.48, "r²SCAN+rVV10": 11.49, "PBEsol": 11.51}, "mean_from_the_free_atom_eV": {"r²SCAN": 3.39, "r²SCAN+rVV10": 2.92, "PBEsol": 2.05, "HSE06": 3.76, "DD-PBE0": 4.03}, "r²SCAN_lowest_sites": {"cell 1": {"from_its_crystal_eV": 11.42, "charge_correction_in_that_eV": 2.59, "film's_bonds_changed": {"broken": {"Si–Si": 3, "Si–O": 1}, "made": {"Si–Si": 1, "Si–O": 2}}, "neighbours_Å": "Si 2.18, Si 2.34, Si 2.40, Si 2.43, O 2.54, O 2.70", "cell's_moment_μB": 1.0, "atoms_within_3.6_Å_of_the_guest_xyz": "Si -1.20 -0.11 1.82; Si -2.17 -0.82 -0.28; Si 1.16 -1.85 0.99; Si -0.14 2.30 0.77; O -0.70 2.32 -0.78; O 0.21 -1.91 -1.89; O -2.70 -0.58 1.29; O 2.52 -1.77 0.10; Si -0.43 -3.07 -0.94; O 0.39 -3.22 0.42; O -2.04 -2.60 -0.33; O 1.30 2.99 0.96; O -3.11 -0.49 -1.53; O -0.98 0.11 3.37"}, "cell 2": {"from_its_crystal_eV": 11.53, "charge_correction_in_that_eV": 3.02, "film's_bonds_changed": {"broken": {"Si–Si": 1}, "made": {"Si–O": 1}}, "neighbours_Å": "O 2.07, O 2.08, Si 2.25, Si 2.30", "cell's_moment_μB": 1.0, "guest's_Hirshfeld_moment_μB": 0.92, "lowest_empty_level": {"over_the_film's_valence_edge_eV": -1.15, "share_on_the_guest": 0.8}, "atoms_within_3.6_Å_of_the_guest_xyz": "O -1.05 -1.62 0.74; O 1.30 1.62 0.17; Si -0.76 0.07 -2.12; Si -2.22 -0.61 0.11; O -0.22 2.11 2.19; Si 1.34 2.09 1.85; Si 1.77 2.55 -1.12; O -2.86 -1.32 -1.16; O -1.81 1.19 -2.60; Si -0.71 -2.54 2.14; O -3.27 -0.02 1.12; O -0.46 -0.97 -3.28; O 2.18 0.99 2.58; O 2.22 1.56 -2.28"}}}}, "doubts": ["Some of these results are doubtful; see the notes after them."], "notes_on_the_results": {"doubts": ["At charge +1, the cells' sites rank quite differently in DD-PBE0 than in r²SCAN, so the mean there is probably too high, and its levels unsure.", "At charge +2, the cells' sites rank quite differently in DD-PBE0 than in r²SCAN, so the mean there is probably too high, and its levels unsure.", "At charge +3 in cell 1, in r²SCAN, r²SCAN+rVV10, PBEsol and HSE06, a hole lies in the film, or in a new bond between its anions.", "At charge +3 in cell 1, in DD-PBE0, much of the spin lies in the film, away from the guest.", "At charge +3, the cells' sites rank quite differently in DD-PBE0 than in r²SCAN, so the mean there is probably too high, and its levels unsure."]}, "run_times": ["the guest's starting places, by geometry alone, 2 runs: 10 s each on 4 vCPUs (AMD EPYC 9755).", "relaxations with a learned potential, and not DFT, 20 runs (111 atoms): 5 to 24 s each on one shared H100.", "relaxations at each charge, in r²SCAN at the searches' cutoff, in our DFT code, 2 runs (111 atoms): 309 to 330 s each on one H100.", "relaxations at each charge, in r²SCAN at the searches' cutoff, in our DFT code, 11 runs (111 atoms): 125 to 1,408 s each on 4 vCPUs (AMD EPYC 9755).", "relaxations of the film with the guest taken out, in r²SCAN at the searches' cutoff, in our DFT code, 4 runs (110 atoms): 265 to 781 s each on 4 vCPUs (AMD EPYC 9755).", "single points in r²SCAN, with the search for lower states, in our DFT code, 3 runs (110 atoms): 66 to 287 s each on 8 vCPUs (AMD EPYC 9755).", "single points in r²SCAN, then r²SCAN+rVV10, then PBEsol, with the search for lower states, in our DFT code, 12 runs (110 to 111 atoms): 52 to 344 s each on 8 vCPUs (AMD EPYC, AMD EPYC 9755).", "single points in HSE06, then DD-PBE0, with the search for lower states, in our DFT code, 2 runs (110 atoms): 16 to 18 s each on one H200.", "single points in HSE06, then DD-PBE0, with the search for lower states, in our DFT code, 10 runs (111 atoms): 27 to 42 s each on one H100.", "the free atom in r²SCAN, in our DFT code (1 atoms): 30 s on 8 vCPUs (AMD EPYC).", "the free atom in r²SCAN+rVV10, in our DFT code (1 atoms): 38 s on 8 vCPUs (AMD EPYC).", "the free atom in PBEsol, in our DFT code (1 atoms): 22 s on 8 vCPUs (AMD EPYC).", "the free atom in HSE06, in our DFT code (1 atoms): 49 s on 8 vCPUs (AMD EPYC).", "the free atom in DD-PBE0, in our DFT code (1 atoms): 86 s on 8 vCPUs (AMD EPYC 9755).", "the guest's own crystal, relaxed in r²SCAN, in our DFT code (2 atoms): 19 s on 8 vCPUs (AMD EPYC).", "the guest's own crystal, relaxed in r²SCAN+rVV10, in our DFT code (2 atoms): 22 s on 8 vCPUs (AMD EPYC).", "the guest's own crystal, relaxed in PBEsol, in our DFT code (2 atoms): 13 s on 8 vCPUs (AMD EPYC)."]}